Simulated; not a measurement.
{"formula": "RbKGa2F8", "space_group": "I-4", "property": "band gap", "method": {"name": "HSE06, without phonons or spin–orbit coupling, but for the values that name the coupling", "program": "dft"}, "values": {"band_gap_eV": 8.2, "gap_type": "direct", "valence_top_at": "Γ", "conduction_bottom_at": "Γ", "least_direct_gap_eV": 8.2, "band_gap_with_spin_orbit_eV": 8.19}, "structure": {"cell": {"a": 5.731, "c": 12.083}, "sites": [["Rb", "2a", 0, 0, 0], ["K", "2c", 0, 0.5, 0.25], ["Ga", "2b", 0, 0, 0.5], ["Ga", "2d", 0, 0.5, 0.75], ["F", "8g", 0.1377, 0.2181, 0.4173], ["F", "8g", 0.1559, 0.7093, 0.8302]], "relaxed_in": "r²SCAN", "starting_structure": "a calculated one from the Alexandria database"}, "ground_state": {"method": "r²SCAN", "program": "dft", "energy_above_hull_meV_per_atom": 64, "band_gap_eV": 6.71, "magnetic_order": "none"}, "notes_on_the_results": {"notes": ["The gap with spin–orbit coupling is HSE06's, less the 0.01 eV that the coupling takes from the gap in r²SCAN on this structure."], "on_the_method": {"known_error": "In our tests on 19 halides to which it gave over 6 eV, HSE06 was 2 eV narrower than the measured gap on average."}}, "run_times": {"this_property": ["HSE06 single point with band energies (12 atoms, 32 k-points, bands at 2 k-points): 21 s on 16 vCPUs (Intel Xeon).", "r²SCAN+SOC single point with band energies (12 atoms, 4×4×4 k-mesh, with a search for the band edges over many further k-points): 12 s on 16 vCPUs (AMD EPYC).", "Together these used 8.8 vCPU-minutes.", "Of these, the runs added for a study of the band edges with spin–orbit coupling (methods run: r²SCAN+SOC) used 3.2 vCPU-minutes.", "A calculation may also rest on runs that weren't added for it."]}}